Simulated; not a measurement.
{"step": "SiCl4* → SiCl3* + Cl*", "covered_by": "CO*, 4 in the cell, or 3.4 a nm²", "face": "CoSi(100)", "about": "Part of a network of reactions for the thermal atomic layer deposition of CoSi on itself. The slab was cut from the crystal at rev-vdW-DF2's lattice (a = 4.419 Å), and is 7.5 Å thick, with its lowest 50% of atoms held and Co and Si outermost. In rev-vdW-DF2 it had the lowest surface energy, by only 1 to 3%, of 29 endings of 6 low-index faces that aren't polar, each in its smallest cell, at chemical potentials midway between those of the film's equilibria with its two neighbouring solids. In rev-vdW-DF2's tests of this slab with Cl, CO and an adatom, a finer k-mesh than the energies' moved an energy of adsorption by up to 0.008 eV (0.5%), a wider cell (where the site was the same) by 0.005 eV (0.3%), and more held layers by 0.01 eV (0.7%), where the percentages are of those energies' mean size. The clean slab has no moment in rev-vdW-DF2, but r²SCAN+rVV10 has a magnetic state that is 20 meV an atom lower, which isn't used.", "method": "Plane-wave PAW DFT in our DFT code. rev-vdW-DF2 made the structures and vibrations, from starts that learned potentials proposed, and r²SCAN+rVV10, optB88-vdW and RPBE are single points on those structures. optB88-vdW is close kin to rev-vdW-DF2, so their agreement shows little. RPBE has no dispersion, so it binds large fragments too weakly, to the slab and to each other. A star marks what is adsorbed. Energies are electronic, with no zero-point energy unless they say so. PET-MAD ran with D3 dispersion. The slab is Co48Si48, with its lowest 48 atoms held, in a cell of 1.17 nm² by 25 Å, with a dipole correction. Its k-mesh is 2×2 shifted for structures and 3×3 for energies, which are extrapolated from a Gaussian smearing of 0.2 eV. Each energy had a search for lower electronic states. rev-vdW-DF2's also tested for a magnet, and the other methods have spin only where it found one. In a bond or a structure the slab's atoms are marked (s) and the layer's (l), and z is from the slab's highest atom under the layer alone. Atoms count as bonded within 1.22 times the sum of their covalent radii plus 0.1 Å, and hollows of different stacking aren't told apart. Wavenumbers are with the slab held still, so by the reduced mass the stretch of a bond to one of its atoms is too low, by up to about half where that atom is much the lighter. The layer is held still too, so the stretch of a heavy atom's bond to one of its light atoms can be several times too low. The layer's copies are spectators, and whatever the equation names is added to them. Every structure has that same count, which stay whole on the slab but are arranged anew, and its energy is taken against the layer alone, as its own search arranged it, which needn't be the lowest way. What is added can squeeze the spectators into the rest of a small cell, which can cost more than on a wide face at this coverage. Only a metal atom that is added, bare or in a complex, may bond to spectators, and not if one of its ligands is their like. Any other bond to one counts as another species, and so as another step. Whether such a layer would form, or last at a process's temperature, isn't tested here. Each reactant and product is at its lowest found, in a cell of its own with the whole layer. But SiCl4* was sought by landing the free molecule, so a lower form may lie behind a barrier. A path may pass through such a form, and the values still count from the given one.", "the_layer_alone_in_rev-vdW-DF2": {"copies_by_their_bonds": {"C to 1 Co": 4}}, "search": "The learned potential PET-MAD began 18 scans and 40 guesses with the bonds half made, tried tops in 96 further arrangements of the spectators, and refined the lowest. DFT tried 2 of its lowest paths, and a lower one may exist. Moves between sites, of the spectators too, are taken to be faster than the step.", "known_errors": ["Against 15 barriers of small molecules on Ru, Rh, Ir and NiAl, derived from measurements (three are those of functionals that match molecular beams, one of them RPBE), the mean absolute error was 0.41 eV (46% of the mean size) in rev-vdW-DF2, 0.50 (55%) in r²SCAN+rVV10, 0.35 (39%) in optB88-vdW and 0.16 (18%) in RPBE. On average rev-vdW-DF2 put the 7 from the gas 0.56 eV (77%) too low, the 5 splittings on the surface 0.29 eV (31%) too low and the 3 recombinations 0.28 eV (22%) too high. In rev-vdW-DF2, 29 differences between them of over 0.2 eV (0.87 on average) were 58% off, and 86% had the right sign. So rev-vdW-DF2 missed our pass mark (0.2 eV and 25%, with differences under 50% off and 85% right in sign). RPBE met it. Trends between faces are barely tested. No measured case had a halogen, a precursor or a large ligand, or was on Mo or a silicide.", "That check is of clean faces. Among spectators only two values were checked, water's binding among O on Ru and CO's barrier to burning among O on Rh (with 0.44 of a layer, against the measured 0.5), and the mean absolute error was 0.18 eV (20% of the mean size) in rev-vdW-DF2, 0.33 (37%) in r²SCAN+rVV10, 0.18 (21%) in optB88-vdW and 0.27 (30%) in RPBE. These are too few for a pass.", "A lower arrangement may exist. A fragment that is no step's reactant has seldom had such a start.", "Of 161 random states and tops on covered faces, a search twice as long from another seed found one lower by over 0.1 eV for 29 (18%), by 1.12 eV at most, and only a higher one for 25. It found one for 1 of the 2 that had none.", "In 14 random cases with no spin in the narrower cells, VASP's r²SCAN+rVV10 gave the saddles' heights over their two ends within 0.008 eV of this program's on average (1.0% of their mean size), and 0.04 eV at worst."], "outcome": "The top is a saddle that was converged on DFT's forces, with a negative curvature along its mode. DFT relaxations from its two sides gave the structures before and after it. Those could stop at 0.05 eV/Å, so either may be a shelf and no true minimum. It's the highest point of a path of several stages, not all of which DFT followed. The reactants are still whole on both sides of this saddle, so it only changes how they're bound. A further search went on from there towards the products, and its top lies 0.75 eV lower in rev-vdW-DF2.", "top_above_the_reactants_eV": {"covered": {"rev-vdW-DF2": 0.47, "r²SCAN+rVV10": 0.55, "optB88-vdW": 0.52, "RPBE": 0.7, "range": "0.23 eV, 41% of their mean size (0.08 eV without RPBE)"}, "clean": {"rev-vdW-DF2": 0.52, "r²SCAN+rVV10": 0.64, "optB88-vdW": 0.57, "RPBE": 0.82}}, "top_above_the_free_molecule_eV": {"covered": {"rev-vdW-DF2": -0.35, "r²SCAN+rVV10": -0.39, "optB88-vdW": -0.42, "RPBE": 0.94, "range": "1.36 eV, 259% of their mean size (0.07 eV without RPBE)", "signs": "differ, but only by RPBE's"}, "clean": {"rev-vdW-DF2": -0.11, "r²SCAN+rVV10": -0.1, "optB88-vdW": -0.15, "RPBE": 1.08}}, "rise_of_the_top_from_the_clean_face_eV": {"rev-vdW-DF2": -0.24, "r²SCAN+rVV10": -0.29, "optB88-vdW": -0.27, "RPBE": -0.14, "range": "0.15 eV, 64% of their mean size (0.05 eV without RPBE)", "signs": "agree"}, "rates": {"about": "By transition-state theory, at kT/h over the highest in free energy of the top and the two sides, with no tunnelling, diffusion or count of equivalent paths. Where two fragments meet, a constant is per site, and is to be multiplied by both coverages. The adsorbate's atoms vibrate harmonically on a rigid slab, with imaginary modes and those under 50 cm⁻¹ raised to that, which understates the entropy of what is loosely bound. They leave out the layer's own vibrations and the entropy of its arrangements. The products apart have no energy here, so no rise to them is counted.", "°C": [200, 300, 400], "forward": {"rev-vdW-DF2_zero_point_change_to_the_top_eV": -0.03, "rev-vdW-DF2_prefactor_over_the_top_at_300_°C_per_s": "2.3e+12", "log10_rate_constant_per_s": {"rev-vdW-DF2": [7.6, 8.5, 9.1], "r²SCAN+rVV10": [6.8, 7.8, 8.5], "optB88-vdW": [7.0, 8.0, 8.7], "RPBE": [5.1, 6.4, 7.3], "range": [2.5, 2.1, 1.8], "range_without_RPBE": [0.8, 0.7, 0.6]}}, "from_the_gas": {"about": "Of an ideal gas that is trapped at every collision, and then either leaves or takes this step, on 15 sites a nm². It assumes a free way to where the path begins, which may be a ready hole in the layer, so the real chance may be orders of magnitude lower.", "collisions_per_site_and_s_at_10_Pa": [6200.0, 5600.0, 5200.0], "log10_chance_per_collision_if_the_way_in_is_free": {"rev-vdW-DF2": [-0.5, -0.9, -1.2], "r²SCAN+rVV10": [-0.3, -0.6, -0.9], "optB88-vdW": [-0.1, -0.4, -0.7], "RPBE": [-14.1, -12.2, -10.8], "range": [14.0, 11.8, 10.1], "range_without_RPBE": [0.4, 0.5, 0.5]}}}, "in_rev-vdW-DF2": {"apart": {"SiCl4*": "Cl to 1 Co", "Cl*": "Cl to 1 Co and 1 Si"}, "along_the_path": {"before": {"eV_against_the_top_on_the_structures_mesh": -0.41, "parting_Si2–Cl4_Å": 2.08, "bonded": "Cl to 1 Co"}, "top": {"eV_against_the_top_on_the_structures_mesh": 0.0, "parting_Si2–Cl4_Å": 2.18, "bonded": "Cl to 1 Co (×2)"}, "after": {"eV_against_the_top_on_the_structures_mesh": -0.73, "parting_Si2–Cl4_Å": 2.42, "bonded": "Si to 1 Si; Cl to 1 Co (×2)"}}, "at_the_top": {"bonds_to_the_slab_Å": {"Cl3–Co(s)": [2.35], "Cl4–Co(s)": [2.34]}, "own_bonds_Å": {"Cl1–Si2": 2.06, "Si2–Cl3": 2.17, "Si2–Cl4": 2.18, "Si2–Cl5": 2.04}, "bader_charge_e": -0.17, "bader_charges_e": {"Cl1": -0.7, "Si2": 2.51, "Cl3": -0.65, "Cl4": -0.64, "Cl5": -0.69}, "work_function_eV": {"the_layer_alone": 5.53, "with_it": 5.43}, "wavenumbers_cm-1": "109i 35 55 59 65 100 112 151 161 212 229 268 427 482 558", "to_the_nearest_spectators_Å": ["Cl5–O(l) 3.30", "Cl5–O(l) 3.32", "Cl3–C(l) 4.12"], "structure_Å": "Cl1 0.00 0.00 4.69; Si2 -0.65 -0.62 2.84; Cl3 -1.56 1.25 2.24; Cl4 1.22 -1.55 2.23; Cl5 -2.08 -2.05 3.16; Co(s) -2.06 1.07 -0.06; Co(s) 1.08 -2.09 -0.04; O(l) -1.92 -5.33 2.92; O(l) -5.38 -1.85 2.90; C(l) 1.19 4.28 1.75"}}, "notes": ["In RPBE the reactant lies above the free molecule at this structure, so barriers and rates from that state mean little there."], "doubts": ["The barrier to getting through the layer from the gas has no estimate here, and may be what limits this step."], "run_times": ["a search for a fragment's layers with the learned potential PET-MAD (132 atoms): 5,881 s on 16 vCPUs (AMD EPYC).", "anneals by molecular dynamics, and relaxations with a learned potential, and not DFT (104 atoms): 109 s on one shared H100.", "relaxations with a learned potential, and not DFT (104 atoms): 1 s on one shared H100.", "rev-vdW-DF2 relaxation of a slab in our DFT code, 4 runs (104 atoms): 105 to 282 s each on 16 vCPUs (AMD EPYC).", "rev-vdW-DF2 single point on a slab in our DFT code, with a search for lower electronic states, 3 runs (104 to 109 atoms): 33 to 2,279 s each on 16 vCPUs (AMD EPYC, Intel Xeon).", "a search for a fragment's poses with the learned potential PET-MAD (101 atoms): 779 s on 16 vCPUs (AMD EPYC).", "a search for a step's saddles with the learned potential PET-MAD, 3 runs (101 to 109 atoms): 2,579 to 4,345 s each on 16 vCPUs (AMD EPYC, Intel Xeon).", "a search for a fragment's poses among spectators with the learned potential PET-MAD (109 atoms): 644 s on 16 vCPUs (Intel Xeon).", "rev-vdW-DF2 search for a saddle and its ends in our DFT code, with the learned potential PET-MAD choosing the steps, 2 runs (109 atoms): 1,431 to 3,628 s each on 16 vCPUs (AMD EPYC, Intel Xeon).", "r²SCAN+rVV10 single point on a slab in our DFT code, with a search for lower electronic states, 2 runs (104 to 109 atoms): 216 to 232 s each on 16 vCPUs (AMD EPYC).", "optB88-vdW single point on a slab in our DFT code, with a search for lower electronic states, 2 runs (104 to 109 atoms): 58 to 113 s each on 16 vCPUs (AMD EPYC).", "RPBE single point on a slab in our DFT code, with a search for lower electronic states, 2 runs (104 to 109 atoms): 48 to 71 s each on 16 vCPUs (AMD EPYC).", "rev-vdW-DF2 force constants of an adsorbate by finite differences in our DFT code (109 atoms): 600 s on 16 vCPUs (AMD EPYC)."]}